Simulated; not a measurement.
{"formula": "Hf2Zr8Ti", "space_group": "C2/m", "property": "relaxed structure and formation energy", "method": {"name": "r²SCAN", "program": "dft", "known_error": "On alloys and other crystals with few anions or none in our tests, it missed measured formation enthalpies by 0.05 eV per atom and volumes by 1.5% on average. Its competing phases and elements may have used any of our builds. Put on one zero, their energies agreed within 0.13 meV per atom in nine of ten, but about one magnetic run in fifty ended in another state."}, "notes": ["The values with spin–orbit coupling rest on a further run, with no atom moved and the spins started along c. All the others leave it out.", "The hull is built from a list of measured and predicted phases of these elements, in the same method. Most of those were relaxed by a learned potential and then loosely by DFT, which in a few left the potential's cell as it was.", "In our tests the cohesive energies of 22 transition metals missed by 0.4 eV per atom on average, and a compound carries its elements' errors in proportion.", "The states at the Fermi level are averaged over about 0.1 eV.", "A label such as Zr1 counts that element's sites, in the structure's order.", "The formation energy is relative to hcp Hf, ω-Zr (lower in r²SCAN than its usual form) and ω-Ti (lower in r²SCAN than its usual form).", "Our list of phases has no other structure of this formula, so none was compared.", "r²SCAN can give a metal moments that are too large, or that the real one lacks, and can choose the wrong order."], "values": {"formation_energy_eV_per_atom": 0.08, "energy_above_hull_meV_per_atom": 96, "cohesive_energy_eV_per_atom": 5.64, "band_gap_eV": 0.0, "states_at_fermi_level_per_eV_per_atom": 1.04, "unenhanced_sommerfeld_coefficient_mJ_per_K2_per_mol_of_atoms": 2.46, "density_g_per_cm3": 7.54, "volume_Å3_per_atom": 22.72, "magnetic_order": "antiferromagnetic", "kind_of_order_is_decided_in_this_method": true, "net_moment_μB_per_formula_unit": 0.0, "formation_energy_with_spin_orbit_eV_per_atom": 0.078, "band_gap_with_spin_orbit_eV": 0.0, "states_at_fermi_level_with_spin_orbit_per_eV_per_atom": 1.04, "dimensions_of_bonding": 3, "is_polar": false, "nearest_neighbours_Å": {"Zr–Ti": 2.73, "Zr–Zr": 2.82, "Hf–Ti": 3.05}, "neighbours": {"Hf": "2 Ti at 3.05 Å, 2 Hf at 3.14 and 3.40 Å and 10 Zr at 3.19 to 3.48 Å", "Zr1": "2 Ti at 2.73 and 3.63 Å, 6 Zr at 2.82 to 3.35 Å and 4 Hf (2 at 3.19 and 2 at 3.39 Å)", "Zr2": "1 Ti at 2.86 Å, 9 Zr at 3.03 to 3.39 Å and 2 Hf at 3.36 Å [anticuboctahedron]", "Zr3": "11 Zr at 3.03 to 3.39 Å and 1 Hf at 3.32 Å [anticuboctahedron]", "Zr4": "9 Zr at 3.02 to 3.33 Å and 3 Hf (1 at 3.28, 1 at 3.30 and 1 at 3.48 Å)", "Ti": "6 Zr (2 at 2.73, 2 at 2.86 and 2 at 3.63 Å) and 4 Hf at 3.05 Å"}, "lowest_mixture_of_other_formulas": [{"formula": "HfZr2", "space_group": "P6/mmm", "share_of_atoms": 0.545, "formation_energy_eV_per_atom": -0.03, "structure_is_from": "OQMD"}, {"formula": "Zr", "share_of_atoms": 0.364}, {"formula": "Ti", "share_of_atoms": 0.091}], "energy_above_that_mixture_meV_per_atom": 96}, "structure": {"cell": {"a": 17.146, "b": 5.057, "c": 5.776, "beta": 86.46}, "sites": [["Hf", "4i", 0.4553, 0, 0.2706], ["Zr", "4i", 0.0771, 0, 0.3998], ["Zr", "4i", 0.1632, 0, 0.8634], ["Zr", "4i", 0.2613, 0, 0.3349], ["Zr", "4i", 0.3525, 0, 0.81], ["Ti", "2a", 0, 0, 0]], "relaxed_in": "r²SCAN", "before_relaxation": {"source": "a calculated one from the Alexandria database", "space_group": "C2/m", "cell": {"a": 16.728, "b": 4.884, "c": 6.069, "beta": 91.54}, "sites": [["Hf", "4i", 0.4561, 0, 0.2679], ["Zr", "4i", 0.0798, 0, 0.4147], ["Zr", "4i", 0.1629, 0, 0.8764], ["Zr", "4i", 0.2654, 0, 0.3414], ["Zr", "4i", 0.3536, 0, 0.817], ["Ti", "2a", 0, 0, 0]]}}, "notes_on_the_results": {"notes": ["DFT reaches this structure both by itself and after a learned potential has taken the relaxation's first steps. No distortion of lower symmetry was looked for, except any that an order of spins or orbitals brings, so the crystal may be unstable against one."]}, "run_times": {"relaxation_and_ground_state": ["The learned potential PET-MAD, first guess at the structure, which DFT may not use (11 atoms): 17 s on 4 vCPUs (AMD EPYC).", "r²SCAN single point, 3 runs (11 atoms): from 21 s to 32 s (both of those: 36 k-points, spin-polarised) on 4 vCPUs (Intel Xeon), summing to 75 s.", "r²SCAN single point, 16 runs (spin-polarised): from 18 s (11 atoms, 192 k-points, light settings) to 1.7 min (22 atoms, 96 k-points, light settings) on 16 vCPUs (Intel Xeon), summing to 13 min.", "r²SCAN relaxation, 5 runs (spin-polarised): from 13 s (11 atoms, 72 k-points, 2 steps) to 2.5 min (22 atoms, 80 k-points, 9 steps) on 16 vCPUs (Intel Xeon), summing to 5.5 min.", "r²SCAN single point with band energies (22 atoms, 196 k-points, bands at 161 k-points, spin-polarised): 5.1 min on 16 vCPUs (Intel Xeon).", "r²SCAN single point with density of states (22 atoms, 36 k-points, 288-point k-mesh for the density of states, spin-polarised): 61 s on 16 vCPUs (Intel Xeon).", "r²SCAN+SOC single point with density of states (22 atoms, 36 k-points, 288-point k-mesh for the density of states): 5.5 min on 16 vCPUs (Intel Xeon).", "Together these used 8.1 vCPU-hours."]}}